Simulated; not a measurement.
{"material": "GaN with In on 16.7% of the cation sites, as a (0001) film at +3% biaxial strain", "series": ["GaN with 8 X on cation sites, in a cell of 48 formula units, as a film at +3% strain: the element X changes", "GaN with n In on cation sites, in a cell of 48 formula units, as a film at +3% strain: the number n changes", "GaN with 8 In on cation sites, in a cell of 48 formula units, as a film: the strain changes"], "method": "Plane-wave PAW DFT in our DFT code, with static nuclei, in a neutral periodic cell of 48 formula units, Ga40In8N48. Structures were searched with the learned potential PET-MAD, which also proposed the steps, and relaxed on r²SCAN+rVV10's forces at the k-point (¼, ¼, ¼). Values in r²SCAN, PBEsol and LDA are each relaxed again in that functional, on its own lattice, and HSE06's are single points on the r²SCAN+rVV10 structures. Energies, gaps and charges are taken on four k-points that include Γ, after a search for lower electronic states, which also tries spin in the main method, and in the others if the gap is narrow. A gap is between the last filled and the first empty level there, a defect's included. The smooth cutoff is centred at 570 eV, or 510 eV in HSE06. The film is a bulk cell with no surfaces, whose plane is held at this strain from the same composition's stress-free wurtzite phase (positive is tensile). Its height is free. The cations are in one fixed quasi-random arrangement. Coordinations are Hoppe's effective ones, with their weighted bond lengths. The dopants' and vacancies' sites aren't searched again in the reversed state, so it can differ in energy. Uniform reversal is a climbing elastic band on which the columns of atoms along c are held in step. The atoms are otherwise free. A barrier is its top over the starting state. That top wasn't tested for a second unstable direction, so a lower way may lie beside it. The polarisation is half the charge that a reversal moves along c, by Berry phases. Those phases, and the images' and the reversed state's energies, are at (¼, ¼, ¼). The steepest slope is the field along c at which the band's own path would run downhill throughout. Nothing is relaxed in a field, so it only estimates the intrinsic coercive field. Real films switch by nuclei and moving walls, at lower fields. The free path holds no atoms, and its barrier depends on the cell's size. It was searched with PET-MAD, on which its way between the saddles rests. The other methods have only the saddle that is highest in the main one.", "known_errors": ["The checks against measurements give mean differences, for r²SCAN+rVV10 unless another method is named. Our marks were set beforehand. A value's is in brackets, and changes between compositions or stresses have to be within 50% of their size, with 80% going the right way.", "The polarisation, against the remanent one of AlScN, AlBN, AlYN, AlGdN, GaScN and ZnMgO films: 7% off on 15 values (mark 10%); the changes are 37% off; 6 of 6 go the right way. This met our marks.", "The steepest slope of a uniform reversal's energy against its polarisation, in stress-free cells, against alloy films' coercive fields: 4.0 times as large on 9 values (mark 50%). This missed our marks. In clamped AlScN it's 6 times. Films switch by nuclei and moving walls.", "That slope's relative changes, against those of coercive fields: the changes are 39% off; 12 of 14 go the right way. This met our marks.", "Barriers have no measured values. Other dopants weren't checked, nor the effects of vacancies.", "VASP's r²SCAN+rVV10 differs by 1% on 6 barriers (of 228 meV per formula unit on average).", "In undoped crystals, on 24 barriers (of 409 meV per formula unit on average), the differences from the RPA are 3% for r²SCAN+rVV10, 4% for r²SCAN, 8% for PBEsol, 4% for LDA and 2% for HSE06.", "The free path is searched twice, the second time harder, and the lower sound one is kept. ", "Our DFT code warns that the Berry phases' mesh is coarse, but 2×2×4 k-points changed 7 polarisations by 0.2% at most.", "Another quasi-random arrangement of the dopants changed 12 uniform barriers by 4% on average, and 19 meV per formula unit at most."], "starting_state": {"r²SCAN+rVV10": {"a_A": 3.333, "c_A": 5.173, "c_over_a": 1.552, "mean_u": 0.3852, "least_and_most_buckling_of_a_column_A": [0.41, 0.65], "volume_per_cation_site_A3": 24.89, "by_element": {"Ga": {"coordination": 4.0, "bond_A": 1.982, "bader_charge_e": 1.65}, "In": {"coordination": 4.0, "bond_A": 2.151, "bader_charge_e": 1.57}, "N": {"coordination": 3.9, "bond_A": 1.999, "bader_charge_e": -1.64}}, "mean_stress_in_the_plane_GPa": 10.9}, "gap_eV": {"r²SCAN+rVV10": 1.48, "HSE06": 2.31}}, "uniform_reversal": {"by the layered hexagonal structure": {"motion": "Each buckled layer flattens, and buckles the other way.", "barrier_meV_per_formula_unit": {"r²SCAN+rVV10": 412.1, "r²SCAN": 414.6, "PBEsol": 395.8, "LDA": 413.1, "HSE06": 421.7}, "polarisation_uC_per_cm2": {"r²SCAN+rVV10": 117.7, "r²SCAN": 117.4, "PBEsol": 117.7, "LDA": 119.9}, "steepest_slope_as_a_field_there_and_back_MV_per_cm": {"r²SCAN+rVV10": [33.1, 33.0], "r²SCAN": [33.5, 33.4], "PBEsol": [31.8, 31.7], "LDA": [33.5, 33.4]}, "reversed_state's_energy_meV_per_formula_unit": {"r²SCAN+rVV10": 0.0, "r²SCAN": 0.0, "PBEsol": 0.0, "LDA": 0.0}, "r²SCAN+rVV10": {"anions'_mean_travel_against_the_cations_A": 1.188, "effective_charge_of_an_anion_over_that_travel_e": -3.08, "images": {"charge_switched_uC_per_cm2": [0.0, 5.3, 15.7, 33.2, 56.5, 85.3, 117.6, 149.8, 178.7, 202.1, 219.6, 229.9, 235.4], "energy_meV_per_formula_unit": [0.0, 11.9, 51.1, 131.5, 249.3, 364.6, 413.1, 365.1, 250.0, 131.8, 51.9, 12.4, 0.0], "largest_force_left_eV_per_A": 0.04}}, "top": {"r²SCAN+rVV10": {"a_A": 3.333, "c_A": 4.859, "c_over_a": 1.458, "mean_u": 0.5, "least_and_most_buckling_of_a_column_A": [0.0, 0.0], "volume_per_cation_site_A3": 23.38, "by_element": {"Ga": {"coordination": 3.3, "bond_A": 1.913, "bader_charge_e": 1.69}, "In": {"coordination": 4.1, "bond_A": 2.128, "bader_charge_e": 1.65}, "N": {"coordination": 3.2, "bond_A": 1.933, "bader_charge_e": -1.69}}, "mean_stress_in_the_plane_GPa": -4.0}, "gap_eV": {"r²SCAN+rVV10": 1.58, "HSE06": 2.39}}}}, "lowest_free_path_found": {"search": "PET-MAD relaxed 10 paths, towards 1 reversed state. The one that was kept, by its r²SCAN+rVV10 top, began as the route by the layered hexagonal structure, taken by single columns. It has 18 high summits in PET-MAD, of which r²SCAN+rVV10 refined 1.", "barrier_meV_per_formula_unit": {"r²SCAN+rVV10": 100.7, "r²SCAN": 96.0, "PBEsol": 94.3, "LDA": 100.6, "HSE06": 95.1}, "r²SCAN+rVV10": {"barrier_eV_per_cell": 4.83, "barrier_over_the_lowest_uniform_one": 0.24, "columns_at_the_top": {"under a fifth of the way": 7, "on their way": 1, "over four fifths of the way": 16}}, "top": {"r²SCAN+rVV10": {"a_A": 3.333, "c_A": 5.228, "c_over_a": 1.568, "mean_u": 0.5427, "least_and_most_buckling_of_a_column_A": [-0.67, 0.67], "volume_per_cation_site_A3": 25.16, "by_element": {"Ga": {"coordination": 3.9, "bond_A": 1.974, "bader_charge_e": 1.65}, "In": {"coordination": 4.0, "bond_A": 2.148, "bader_charge_e": 1.58}, "N": {"coordination": 3.8, "bond_A": 1.991, "bader_charge_e": -1.64}}, "mean_stress_in_the_plane_GPa": 8.8}, "gap_eV": {"r²SCAN+rVV10": 1.44, "HSE06": 2.26}}}, "changes": {"from": "GaN with In on 16.7% of the cation sites, as a (0001) film at 0% biaxial strain", "the barrier to uniform reversal by the layered hexagonal structure, in meV per formula unit": {"r²SCAN+rVV10": -140.2, "r²SCAN": -127.5, "PBEsol": -131.3, "LDA": -141.4, "HSE06": -129.7, "methods_agree_on_the_sign": "yes"}, "the barrier on the lowest free path found, in meV per formula unit": {"r²SCAN+rVV10": -19.0, "r²SCAN": -17.1, "PBEsol": -17.5, "LDA": -19.2, "HSE06": -16.4, "methods_agree_on_the_sign": "yes"}, "the polarisation that reverses by the layered hexagonal structure, in μC/cm²": {"r²SCAN+rVV10": -11.1, "r²SCAN": -10.7, "PBEsol": -10.9, "LDA": -11.4, "methods_agree_on_the_sign": "yes"}}, "r²SCAN+rVV10_structure_at_the_top_by_the_layered_hexagonal_structure": {"cell_A": [[10.0, 0.0, 0.0], [0.0, 11.547, 0.0], [0.0, 0.0, 9.719]], "fractional_positions": {"Ga": "0.0011 0.0016 0.9703; 0.1645 0.2482 0.9698; 0.0006 0.1636 0.2214; 0.1646 0.4118 0.2173; 0.9956 0.0005 0.4728; 0.1605 0.2486 0.4721; 0.9970 0.1670 0.7221; 0.1589 0.4104 0.7234; 0.0029 0.5003 0.9673; 0.1627 0.7534 0.9692; 0.0035 0.6705 0.2184; 0.1639 0.9212 0.2142; 0.9970 0.5010 0.4755; 0.1599 0.7524 0.4721; 0.9973 0.6665 0.7251; 0.1605 0.9213 0.7272; 0.3298 0.0017 0.9691; 0.4985 0.2496 0.9708; 0.3304 0.1691 0.2179; 0.4982 0.4068 0.2176; 0.5038 0.2466 0.4715; 0.3297 0.1641 0.7237; 0.3304 0.4963 0.9679; 0.4992 0.7505 0.9675; 0.4983 0.9253 0.2208; 0.5059 0.7531 0.4751; 0.5028 0.9199 0.7218; 0.8353 0.2525 0.9707; 0.6671 0.1641 0.2247; 0.6721 0.9997 0.4739; 0.8338 0.2488 0.4741; 0.6706 0.1640 0.7193; 0.8368 0.4173 0.7242; 0.6669 0.5003 0.9707; 0.8375 0.7478 0.9706; 0.8378 0.9188 0.2253; 0.6716 0.5000 0.4711; 0.8370 0.7503 0.4747; 0.6740 0.6702 0.7235; 0.8366 0.9158 0.7195", "In": "0.3311 0.0010 0.4720; 0.5054 0.4113 0.7227; 0.3303 0.6655 0.2188; 0.3308 0.4954 0.4716; 0.3305 0.6712 0.7219; 0.6689 0.0001 0.9710; 0.8377 0.4147 0.2198; 0.6688 0.6703 0.2204", "N": "0.0005 0.0026 0.2187; 0.1623 0.2475 0.2108; 0.9996 0.1641 0.4789; 0.1488 0.4087 0.4690; 0.9969 0.0028 0.7244; 0.1647 0.2463 0.7310; 0.9963 0.1671 0.9646; 0.1659 0.4146 0.9719; 0.0141 0.5093 0.2170; 0.1565 0.7597 0.2032; 0.0021 0.6641 0.4804; 0.1512 0.9121 0.4686; 0.0002 0.4997 0.7257; 0.1519 0.7597 0.7381; 0.9985 0.6645 0.9631; 0.1663 0.9213 0.9727; 0.3314 0.0035 0.2231; 0.5003 0.2437 0.2201; 0.3308 0.1820 0.4669; 0.5168 0.4103 0.4741; 0.3295 0.9988 0.7180; 0.5002 0.2315 0.7220; 0.3327 0.1665 0.9746; 0.4967 0.4158 0.9658; 0.3335 0.4842 0.2251; 0.4981 0.7668 0.2198; 0.3319 0.6809 0.4711; 0.5137 0.9151 0.4843; 0.3196 0.4919 0.7148; 0.5141 0.7550 0.7228; 0.3324 0.6634 0.9701; 0.4863 0.9134 0.9582; 0.6678 0.9990 0.2194; 0.8350 0.2363 0.2344; 0.6678 0.1637 0.4706; 0.8335 0.4173 0.4724; 0.6729 0.9999 0.7254; 0.8322 0.2523 0.7102; 0.6687 0.1805 0.9733; 0.8373 0.4166 0.9715; 0.6533 0.4931 0.2024; 0.8479 0.7565 0.2372; 0.6682 0.6638 0.4720; 0.8337 0.9171 0.4703; 0.6810 0.5077 0.7392; 0.8358 0.7523 0.7080; 0.6690 0.6703 0.9717; 0.8472 0.9084 0.9744"}}, "run_times": ["one route's r²SCAN+rVV10 relaxations and elastic bands in our DFT code, with starts and steps from PET-MAD (96 atoms): 561 s on 8 vCPUs (AMD EPYC 9755).", "a search for paths with PET-MAD, and its r²SCAN+rVV10 saddles in our DFT code, 2 runs (96 atoms): 2,384 to 5,256 s each on 16 vCPUs (AMD EPYC 9755, Intel Xeon 6975P-C).", "r²SCAN+rVV10 single points in our DFT code, with a search for lower electronic states and Bader charges (96 atoms): 384 s on 8 vCPUs (AMD EPYC 9755).", "the phases, bands and saddle relaxed again in r²SCAN, in our DFT code, with steps from PET-MAD (96 atoms): 666 s on 8 vCPUs (AMD EPYC 9755).", "r²SCAN single points in our DFT code, with a search for lower electronic states (96 atoms): 107 s on 8 vCPUs (AMD EPYC 9755).", "the phases, bands and saddle relaxed again in PBEsol, in our DFT code, with steps from PET-MAD (96 atoms): 456 s on 8 vCPUs (AMD EPYC 9755).", "PBEsol single points in our DFT code, with a search for lower electronic states (96 atoms): 183 s on 8 vCPUs (Intel Xeon Platinum 8488C).", "the phases, bands and saddle relaxed again in LDA, in our DFT code, with steps from PET-MAD (96 atoms): 421 s on 8 vCPUs (AMD EPYC 9755).", "LDA single points in our DFT code, with a search for lower electronic states (96 atoms): 65 s on 8 vCPUs (AMD EPYC 9755).", "HSE06 single points in our DFT code, with a search for lower electronic states (96 atoms): 30 s on one H100.", "r²SCAN+rVV10 single points in our DFT code, with a search for lower electronic states and Berry phases (96 atoms): 192 s on 8 vCPUs (AMD EPYC 9755).", "r²SCAN single points in our DFT code, with a search for lower electronic states and Berry phases (96 atoms): 174 s on 8 vCPUs (AMD EPYC 9755).", "PBEsol single points in our DFT code, with a search for lower electronic states and Berry phases (96 atoms): 218 s on 8 vCPUs (AMD EPYC 9755).", "LDA single points in our DFT code, with a search for lower electronic states and Berry phases (96 atoms): 164 s on 8 vCPUs (AMD EPYC 9755)."]}